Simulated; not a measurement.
{"series": "Ions by the loss of F from SiFBr2X, in the gas", "what_changes": "the ligand X", "about": "These values are gathered from the members' own records, and the series may have further members that aren't given here. A pair of members is compared in the methods that have both. The methods disagree on it if two put it in opposite orders, each by more than any stated margin, and it's otherwise too close to tell if one is within that margin. Signs are counted likewise. A percentage is null where the mean size is within the margin. Agreement between methods doesn't show that they're right.", "quantities": [{"quantity": "the threshold at 0 K of dissociative attachment, with the electron on what is lost, in eV", "methods_and_checks": ["A threshold is the least energy that an electron has to bring for the parts at rest, with no barrier or resonance calculated, and a negative one means that the step gives out energy. Single points in PySCF, in a triple-zeta basis with diffuse functions (quadruple zeta for CCSD(T)), on ωB97X-D3(BJ) structures, with a shared spin–orbit shift and, unless the value is vertical, zero-point energy. A member may never have been made. Each ion has the lowest form that any start reached. Other isomers weren't searched for, and may lie lower. Thresholds of attachment aren't checked against measurements."], "members": [{"member": "e⁻ + SiHFBr2 → SiHBr2 + F⁻ (X = H)", "ωB97M-V": 3.19, "PBE0-D3(BJ)": 3.01, "r²SCAN-D4": 3.04, "B2GP-PLYP-D3(BJ)": 3.08, "CCSD(T)": 3.2}, {"member": "e⁻ + SiFClBr2 → SiClBr2 + F⁻ (X = Cl)", "ωB97M-V": 3.16, "PBE0-D3(BJ)": 2.96, "r²SCAN-D4": 3.0, "B2GP-PLYP-D3(BJ)": 3.03, "CCSD(T)": 3.18}, {"member": "e⁻ + SiFBr2I → SiBr2I + F⁻ (X = I)", "ωB97M-V": 3.01, "PBE0-D3(BJ)": 2.81, "r²SCAN-D4": 2.85, "B2GP-PLYP-D3(BJ)": 2.87, "CCSD(T)": 3.01}], "agreement": {"margin": 0.05, "all methods": {"on_each_member's_sign": {"agree": 3, "disagree": 0}, "on_each_pair's_order": {"agree": 2, "disagree": 0, "too_close_to_tell": 1}}, "PBE0-D3(BJ) against ωB97M-V": {"on_each_member's_sign": {"agree": 3, "disagree": 0}, "on_each_pair's_order": {"agree": 2, "disagree": 0, "too_close_to_tell": 1}, "mean_difference": -0.193, "mean_absolute_difference_as_percent_of_the_mean_size": 6.2, "mean_absolute_difference_in_changes_between_members_as_percent_of_their_mean_size": 11.1}, "r²SCAN-D4 against ωB97M-V": {"on_each_member's_sign": {"agree": 3, "disagree": 0}, "on_each_pair's_order": {"agree": 2, "disagree": 0, "too_close_to_tell": 1}, "mean_difference": -0.157, "mean_absolute_difference_as_percent_of_the_mean_size": 5.0, "mean_absolute_difference_in_changes_between_members_as_percent_of_their_mean_size": 5.6}, "B2GP-PLYP-D3(BJ) against ωB97M-V": {"on_each_member's_sign": {"agree": 3, "disagree": 0}, "on_each_pair's_order": {"agree": 2, "disagree": 0, "too_close_to_tell": 1}, "mean_difference": -0.127, "mean_absolute_difference_as_percent_of_the_mean_size": 4.1, "mean_absolute_difference_in_changes_between_members_as_percent_of_their_mean_size": 16.7}, "CCSD(T) against ωB97M-V": {"on_each_member's_sign": {"agree": 3, "disagree": 0}, "on_each_pair's_order": {"agree": 2, "disagree": 0, "too_close_to_tell": 1}, "mean_difference": 0.01, "mean_absolute_difference_as_percent_of_the_mean_size": 0.3, "mean_absolute_difference_in_changes_between_members_as_percent_of_their_mean_size": 11.1}}}, {"quantity": "the threshold at 0 K of dissociative ionisation, in eV", "methods_and_checks": ["A threshold is the least energy that an electron has to bring for the parts at rest, with no barrier or resonance calculated, and a negative one means that the step gives out energy. Single points in PySCF, in a triple-zeta basis with diffuse functions (quadruple zeta for CCSD(T)), on ωB97X-D3(BJ) structures, with a shared spin–orbit shift and, unless the value is vertical, zero-point energy. A member may never have been made. Each ion has the lowest form that any start reached. Other isomers weren't searched for, and may lie lower. The check that follows covers only the members that are marked as within it. On 16 measured thresholds of dissociative ionisation (of halomethanes, three hydrides and three carbonyls), ωB97M-V is off by a mean of 0.25 eV (2.1%), which passes the limit of 3% that was set beforehand, as do its trends."], "members": [{"member": "e⁻ + SiHFBr2 → SiHBr2⁺ + F + 2 e⁻ (X = H)", "ωB97M-V": 14.07, "PBE0-D3(BJ)": 13.94, "r²SCAN-D4": 14.08, "B2GP-PLYP-D3(BJ)": 14.02, "CCSD(T)": 14.16}, {"member": "e⁻ + SiFClBr2 → SiClBr2⁺ + F + 2 e⁻ (X = Cl)", "ωB97M-V": 14.1, "PBE0-D3(BJ)": 13.95, "r²SCAN-D4": 14.08, "B2GP-PLYP-D3(BJ)": 14.03, "CCSD(T)": 14.18}, {"member": "e⁻ + SiFBr2I → SiBr2I⁺ + F + 2 e⁻ (X = I)", "ωB97M-V": 13.76, "PBE0-D3(BJ)": 13.57, "r²SCAN-D4": 13.7, "B2GP-PLYP-D3(BJ)": 13.64, "CCSD(T)": 13.79}], "agreement": {"margin": 0.05, "all methods": {"on_each_member's_sign": {"agree": 3, "disagree": 0}, "on_each_pair's_order": {"agree": 2, "disagree": 0, "too_close_to_tell": 1}}, "PBE0-D3(BJ) against ωB97M-V": {"on_each_member's_sign": {"agree": 3, "disagree": 0}, "on_each_pair's_order": {"agree": 2, "disagree": 0, "too_close_to_tell": 1}, "mean_difference": -0.157, "mean_absolute_difference_as_percent_of_the_mean_size": 1.1, "mean_absolute_difference_in_changes_between_members_as_percent_of_their_mean_size": 17.6}, "r²SCAN-D4 against ωB97M-V": {"on_each_member's_sign": {"agree": 3, "disagree": 0}, "on_each_pair's_order": {"agree": 2, "disagree": 0, "too_close_to_tell": 1}, "mean_difference": -0.0233, "mean_absolute_difference_as_percent_of_the_mean_size": 0.2, "mean_absolute_difference_in_changes_between_members_as_percent_of_their_mean_size": 20.6}, "B2GP-PLYP-D3(BJ) against ωB97M-V": {"on_each_member's_sign": {"agree": 3, "disagree": 0}, "on_each_pair's_order": {"agree": 2, "disagree": 0, "too_close_to_tell": 1}, "mean_difference": -0.08, "mean_absolute_difference_as_percent_of_the_mean_size": 0.6, "mean_absolute_difference_in_changes_between_members_as_percent_of_their_mean_size": 20.6}, "CCSD(T) against ωB97M-V": {"on_each_member's_sign": {"agree": 3, "disagree": 0}, "on_each_pair's_order": {"agree": 2, "disagree": 0, "too_close_to_tell": 1}, "mean_difference": 0.0667, "mean_absolute_difference_as_percent_of_the_mean_size": 0.5, "mean_absolute_difference_in_changes_between_members_as_percent_of_their_mean_size": 17.6}}}, {"quantity": "the threshold at 0 K of dissociative attachment, with the electron on what remains, in eV", "methods_and_checks": ["A threshold is the least energy that an electron has to bring for the parts at rest, with no barrier or resonance calculated, and a negative one means that the step gives out energy. Single points in PySCF, in a triple-zeta basis with diffuse functions (quadruple zeta for CCSD(T)), on ωB97X-D3(BJ) structures, with a shared spin–orbit shift and, unless the value is vertical, zero-point energy. A member may never have been made. Each ion has the lowest form that any start reached. Other isomers weren't searched for, and may lie lower. Thresholds of attachment aren't checked against measurements."], "members": [{"member": "e⁻ + SiHFBr2 → SiHBr2⁻ + F (X = H)", "ωB97M-V": 3.88, "PBE0-D3(BJ)": 3.79, "r²SCAN-D4": 3.98, "B2GP-PLYP-D3(BJ)": 3.96, "CCSD(T)": 3.97}, {"member": "e⁻ + SiFClBr2 → SiClBr2⁻ + F (X = Cl)", "ωB97M-V": 3.34, "PBE0-D3(BJ)": 3.25, "r²SCAN-D4": 3.45, "B2GP-PLYP-D3(BJ)": 3.4, "CCSD(T)": 3.46}, {"member": "e⁻ + SiFBr2I → SiBr2I⁻ + F (X = I)", "ωB97M-V": 3.08, "PBE0-D3(BJ)": 2.99, "r²SCAN-D4": 3.18, "B2GP-PLYP-D3(BJ)": 3.13, "CCSD(T)": 3.18}], "agreement": {"margin": 0.05, "all methods": {"on_each_member's_sign": {"agree": 3, "disagree": 0}, "on_each_pair's_order": {"agree": 3, "disagree": 0}}, "PBE0-D3(BJ) against ωB97M-V": {"on_each_member's_sign": {"agree": 3, "disagree": 0}, "on_each_pair's_order": {"agree": 3, "disagree": 0}, "mean_difference": -0.09, "mean_absolute_difference_as_percent_of_the_mean_size": 2.6, "mean_absolute_difference_in_changes_between_members_as_percent_of_their_mean_size": 0.0}, "r²SCAN-D4 against ωB97M-V": {"on_each_member's_sign": {"agree": 3, "disagree": 0}, "on_each_pair's_order": {"agree": 3, "disagree": 0}, "mean_difference": 0.103, "mean_absolute_difference_as_percent_of_the_mean_size": 3.0, "mean_absolute_difference_in_changes_between_members_as_percent_of_their_mean_size": 1.3}, "B2GP-PLYP-D3(BJ) against ωB97M-V": {"on_each_member's_sign": {"agree": 3, "disagree": 0}, "on_each_pair's_order": {"agree": 3, "disagree": 0}, "mean_difference": 0.0633, "mean_absolute_difference_as_percent_of_the_mean_size": 1.8, "mean_absolute_difference_in_changes_between_members_as_percent_of_their_mean_size": 3.8}, "CCSD(T) against ωB97M-V": {"on_each_member's_sign": {"agree": 3, "disagree": 0}, "on_each_pair's_order": {"agree": 3, "disagree": 0}, "mean_difference": 0.103, "mean_absolute_difference_as_percent_of_the_mean_size": 3.0, "mean_absolute_difference_in_changes_between_members_as_percent_of_their_mean_size": 3.7}}}]}